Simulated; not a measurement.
{"formula": "LiCePO", "space_group": "P4/nmm", "property": "band gap", "method": {"name": "HSE06, without phonons or spin–orbit coupling, but for the values that name the coupling", "program": "dft", "known_error": "In our three tests on gaps that end in an empty f level, HSE06 without spin–orbit coupling lay 0 to 1.1 eV above the measured optical gap."}, "notes": ["The change that spin–orbit coupling makes to the gap is from HSE06 made self-consistent with it."], "structure": {"origin_choice": 2, "cell": {"a": 3.855, "c": 8.682}, "sites": [["Li", "2a", 0.75, 0.25, 0], ["Ce", "2c", 0.25, 0.25, 0.352], ["P", "2c", 0.25, 0.25, 0.8141], ["O", "2b", 0.75, 0.25, 0.5]], "relaxed_in": "r²SCAN", "starting_structure": "a calculated one, made by putting other elements into a structure from the Materials Project or the Crystallography Open Database and relaxing it with the learned potential PET-OMat"}, "values": {"band_gap_eV": 0.52, "gap_type": "direct", "valence_top_at": "Γ", "conduction_bottom_at": "Γ", "least_direct_gap_eV": 0.52, "band_gap_with_spin_orbit_eV": 0.37, "least_direct_gap_with_spin_orbit_eV": 0.37}, "ground_state": {"method": "r²SCAN", "program": "dft", "energy_above_hull_meV_per_atom": 38, "band_gap_eV": 0.24, "magnetic_order": "none"}, "run_times": {"this_property": ["HSE06 single point with band energies, 2 runs (8 atoms, 147 k-points): 98 s (bands at 7 k-points) and 2.0 min (bands at 5 k-points) on 16 vCPUs (Intel Xeon).", "HSE06 single point (8 atoms, 147 k-points): 32 s on 16 vCPUs (Intel Xeon).", "r²SCAN+SOC single point with band energies (8 atoms, 100 k-points, with a search for the band edges over many further k-points): 5 s on 16 vCPUs (Intel Xeon).", "HSE06+SOC single point (8 atoms, 147 k-points): 2.3 min on 16 vCPUs (Intel Xeon).", "HSE06+SOC single point with band energies, 2 runs (8 atoms, 147 k-points, bands at 5 k-points): 8.0 to 9.3 min each on 16 vCPUs (Intel Xeon).", "Together these used 6.4 vCPU-hours."]}}